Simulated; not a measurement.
{"formula": "VPt2Au", "space_group": "P4/mmm", "property": "Mössbauer parameters", "of": {"nucleus": "197Au"}, "method": {"name": "r²SCAN", "program": "dft", "known_error": "Those of linear gold(I) were 11 to 38% too small, and those of square-planar gold(III) up to 1.9 mm/s off, most of all where the measured one is near zero. These runs use the DFT code's usual PAW data, as the ground state did."}, "notes": ["The hyperfine field rests on the calculated magnetic order, leaves out its orbital and dipolar parts, which can be as large, and isn't given as a value. It has hardly been tested at this nucleus, and may be several times off.", "Spin–orbit coupling is left out, which can move the gradients at and beside Pt and Au. In our tests it moved some heavy elements' by next to nothing, and Bi's in Bi₂Se₃ by over half.", "The gradients are those of the magnetic state, whose order, uneven filling of the orbitals or slight distortion can give a site a gradient or an asymmetry that the structure's symmetry forbids.", "A range runs over a site's atoms, which the magnetic state makes differ.", "The remaining notes are on the crystal's structure and ground state.", "A non-collinear magnetic order, of which none was calculated, may be lower.", "r²SCAN can give a metal moments that are too large, or that the real one lacks, and can choose the wrong order."], "caution": "The crystal's structure or ground state is in some doubt; see the notes after the results.", "structure": {"cell": {"a": 2.777, "c": 7.975}, "sites": [["V", "1a", 0, 0, 0], ["Pt", "2h", 0.5, 0.5, 0.2239], ["Au", "1b", 0, 0, 0.5]], "relaxed_in": "r²SCAN", "starting_structure": "a calculated one from the Alexandria database"}, "values": {"sites": {"Au": {"isomer_shift_mm_per_s": null, "quadrupole_splitting_mm_per_s": 0.77, "Vzz_1e21_V_per_m2": 7.27, "asymmetry": {"from": 0.03, "to": 0.05}, "Vzz_axis": "along c", "contact_hyperfine_field_T": null}}}, "ground_state": {"method": "r²SCAN", "program": "dft", "energy_above_hull_meV_per_atom": 49, "magnetic_order": "antiferromagnetic"}, "notes_on_the_results": {"notes": ["The parameters are for atoms at rest. Velocities are for the γ ray of 77.3 keV. The splitting has the sign of eQVzz, for the ground level's tabulated quadrupole moment Q of +547 mb (Stone, IAEA, INDC(NDS)-0833, 2021).", "At Au the isomer shift comes out as +0.31 mm/s.", "At Au the calculation gives a contact hyperfine field of size 0.0 to 12.9 T.", "By Löwdin's projections in the DFT code, Au's d orbitals hold 9.72 electrons, and dxy + dx²−y² − (dxz + dyz)/2 − dz² is 0.00, with z along the axis of Vzz. These counts move charge from anions to cations, so they compare only between sites with like neighbours, and to about 0.03 electron. A positive imbalance makes Vzz more positive, but uneven p orbitals, which aren't counted, often outweigh it.", "The isomer shift is against a source in Pt, from the density at the nucleus by a straight line that is fitted to the measured shifts of 12 sites. It misses those by nearly a fifth of their range, so the shift isn't given as a value.", "The remaining notes are on the crystal's structure and ground state.", "In its magnetic order, a distortion strains the crystal by up to 0.5% and shifts atoms by up to 0.03 Å, which is averaged out in the structure that is given."]}, "run_times": {"this_property": ["r²SCAN single point with electric field gradients (16 atoms, 810 k-points, spin-polarised): 7.5 min on 16 vCPUs (Intel Xeon).", "r²SCAN single point with electric field gradients on a coarser k-mesh as a check (16 atoms, 405 k-points, spin-polarised): 1.8 min on 16 vCPUs (Intel Xeon).", "r²SCAN single point (16 atoms, 2,304 k-points, spin-polarised): 7.1 min on 32 vCPUs (AMD EPYC).", "Together these used 6.2 vCPU-hours."]}}